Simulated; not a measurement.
{"formula": "PbGa2NpCl8", "space_group": "P2/m", "property": "relaxed structure and formation energy", "method": {"name": "r²SCAN+rVV10", "program": "dft", "known_error": "On compounds of Pa to Cm in our tests, with or without rVV10, it missed over 50 measured formation enthalpies by 0.07 to 0.08 eV per atom and 147 volumes by 2.2% on average."}, "notes": ["A learned potential took the relaxation's first steps, and DFT finished it. No distortion of lower symmetry was looked for, except any that an order of spins or orbitals brings, so the crystal may be unstable against one.", "The values with spin–orbit coupling rest on a further run, with no atom moved and the spins started along c. All the others leave it out. With Pa to Cm we haven't tested the coupling's effect on the formation energy against measurement, and it can differ much between functionals and between programs.", "The hull is built from a list of measured and predicted phases of these elements, in the same method. Most of those were relaxed by a learned potential and then loosely by DFT, which in a few left the potential's cell as it was.", "In our tests the cohesive energies of Th to Cm missed by up to 1 eV per atom.", "Without spin–orbit coupling, which lowers free atoms of Tl, Pb, Bi and Po, the cohesive energy is too high.", "A label such as Cl1 counts that element's sites, in the structure's order.", "Our list of phases has no other structure of this formula, so none was compared.", "A partly filled 5f shell has several states in r²SCAN, and a calculation can end in one that is up to 0.1 eV per atom above the lowest, with another gap and another ranking of the magnetic orders.", "The moments on neptunium are the spins alone, without the orbital moment, which opposes the spin and is usually as large or larger. The real moments on neptunium, and their order, may be quite different, or they may vanish.", "Neptunium has no stable isotope, so this crystal is radioactive.", "Its gap is called direct or indirect in the zone of the magnetic cell, which is twice as large as the crystal's primitive cell and folds its bands. r²SCAN puts the filled 5f levels of neptunium too high and the empty ones too low, so the real gap may be much wider than r²SCAN's, as it was by 1.5 to 2 eV in our tests of three dioxides.", "r²SCAN+rVV10 can choose the wrong magnetic order, or give one to a crystal that really has none."], "caution": "Some of these results are doubtful; see the notes after them.", "structure": {"cell": {"a": 6.805, "b": 8.487, "c": 6.37, "beta": 93.83}, "sites": [["Pb", "1a", 0, 0, 0], ["Ga", "2l", 0.5, 0.2371, 0.5], ["Np", "1b", 0, 0.5, 0], ["Cl", "2m", 0.2495, 0, 0.378], ["Cl", "2n", 0.2044, 0.5, 0.3504], ["Cl", "4o", 0.2304, 0.2712, 0.8736]], "relaxed_in": "r²SCAN+rVV10", "before_relaxation": {"source": "a calculated one from the Alexandria database", "space_group": "P2/m", "cell": {"a": 6.779, "b": 8.608, "c": 6.943, "beta": 92.6}, "sites": [["Pb", "1a", 0, 0, 0], ["Ga", "2l", 0.5, 0.2354, 0.5], ["Np", "1b", 0, 0.5, 0], ["Cl", "2m", 0.2832, 0, 0.3229], ["Cl", "2n", 0.2387, 0.5, 0.2975], ["Cl", "4o", 0.2066, 0.2726, 0.8448]]}}, "values": {"formation_energy_eV_per_atom": -1.494, "energy_above_hull_meV_per_atom": 188, "cohesive_energy_eV_per_atom": 3.54, "band_gap_eV": 1.14, "gap_is_direct": true, "least_direct_gap_eV": 1.14, "density_g_per_cm3": 3.92, "volume_Å3_per_atom": 30.59, "magnetic_order": "antiferromagnetic", "kind_of_order_is_decided_in_this_method": false, "net_moment_μB_per_formula_unit": 0.0, "formation_energy_with_spin_orbit_eV_per_atom": -1.465, "band_gap_with_spin_orbit_eV": 1.1, "dimensions_of_bonding": 3, "is_polar": false, "nearest_neighbours_Å": {"Np–Cl": 2.55, "Ga–Cl": 2.72, "Pb–Cl": 2.85}, "neighbours": {"Pb": "6 Cl (2 at 2.85 and 4 at 2.93 Å) [PbCl₆ octahedron, angles 76 to 104°]", "Ga": "6 Cl (2 at 2.72 and 4 at 3.11 Å, the nearest two 84° apart)", "Np": "6 Cl (2 at 2.55 and 4 at 2.65 Å) [NpCl₆ octahedron, angles 86 to 94°]", "Cl1": "2 Ga at 2.72 Å and 1 Pb at 2.85 Å", "Cl2": "1 Np at 2.55 Å and 2 Ga at 3.11 Å", "Cl3": "1 Np at 2.65 Å, 1 Pb at 2.93 Å and 1 Ga at 3.11 Å"}, "lowest_mixture_of_other_formulas": [{"formula": "GaCl2", "space_group": "C2/m", "share_of_atoms": 0.375, "formation_energy_eV_per_atom": -1.258, "structure_is_by_analogy": true}, {"formula": "NpCl3", "space_group": "P6_3/m", "share_of_atoms": 0.333, "formation_energy_eV_per_atom": -2.533, "structure_is_from": "the Materials Project"}, {"formula": "PbCl2", "space_group": "Pnma", "share_of_atoms": 0.25, "formation_energy_eV_per_atom": -1.464, "structure_is_from": "the Materials Project"}, {"formula": "Ga", "share_of_atoms": 0.042}], "energy_above_that_mixture_meV_per_atom": 188}, "notes_on_the_results": {"notes": ["The lowest orders that were compared lie within 1 meV per magnetic atom of each other, so in this method the crystal would order only below about 10 K, if at all, unless other pairs of spins couple more strongly.", "The crystal's relaxation moved far from the starting structure.", "Through its 6 Cl, Pb shares edges with 2 Np, and corners with 8 Ga. Through its 6 Cl, Ga shares edges with 2 Ga, and corners with 4 Pb and 4 Np. Through its 6 Cl, Np shares edges with 2 Pb, and corners with 8 Ga.", "The formation energy is relative to fcc Pb, α-Ga, α-Np and Cl₂ molecules.", "The GaCl₂ in the mixture lies 30 meV per atom below a measured form, which is in space group Pnna (COD 2107309).", "The magnetic order is undecided, since the lowest states are too close to rank with confidence.", "The gap depends on the order: in r²SCAN+rVV10 and on the same k-points, another state, with a net moment of 3.0 μB per formula unit, has a gap that is 0.09 eV narrower.", "Spin–orbit coupling changes the gap by at most a third, and on average narrows the direct gaps by under a third of the least one, so the bands are taken not to be inverted by it.", "A run with spin–orbit coupling can settle in several states, so it was started both afresh and from the saved density of a run without the coupling. The start from the density gives the values with the coupling, since it ended 78 meV per Np atom below the fresh start, which had a gap of 0.92 eV. These starts can't rule out a still lower state. Each run that read the density was on the DFT code, and its time includes a repeat of the run that saved it."]}, "run_times": {"relaxation_and_ground_state": ["The learned potential PET-OMat, first guess at the structure, which DFT may not use (12 atoms): 11 s on 4 vCPUs (Intel Xeon).", "r²SCAN+rVV10 single point, 9 runs: from 62 s (12 atoms, 16 k-points, spin-polarised, light settings) to 3.0 min (24 atoms, 8 k-points, spin-polarised, light settings) on 4 vCPUs (Intel Xeon), summing to 17 min.", "r²SCAN+rVV10 single point, 12 runs (spin-polarised, light settings): from 24 s (24 atoms, 12 k-points) to 97 s (24 atoms, 24 k-points) on 16 vCPUs, summing to 8.3 min.", "r²SCAN+rVV10 relaxation, 5 runs (spin-polarised): from 51 s (12 atoms, 36 k-points, 2 steps) to 8.9 min (12 atoms, 24 k-points, 24 steps) on 16 vCPUs (Intel Xeon), summing to 18 min.", "r²SCAN+rVV10 single point with band energies, 4 runs (24 atoms, spin-polarised): from 1.8 min (12 k-points, bands at 10 k-points) to 4.2 min (60 k-points, bands at 31 k-points) on 16 vCPUs, summing to 12 min.", "r²SCAN+rVV10+SOC single point with band energies, 2 runs (24 atoms, 12 k-points): 8.7 min (bands at 10 k-points) and 47 min (with a search for the band edges over many further k-points) on 16 vCPUs (Intel Xeon).", "r²SCAN+rVV10+SOC single point with band energies, 2 runs (24 atoms, 12 k-points): 38 min (bands at 10 k-points) and 3.2 h (with a search for the band edges over many further k-points) on 4 vCPUs (Intel Xeon).", "Together these used 42 vCPU-hours."]}}